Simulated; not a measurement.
{"formula": "Mn3CrSe8", "space_group": "R-3m", "property": "relaxed structure and formation energy", "method": {"name": "r²SCAN+rVV10", "program": "dft", "known_error": "On layered crystals in our tests, it missed measured formation enthalpies by 0.08 eV per atom and volumes by 1.9% on average. Its competing phases and elements may have used any of our builds. Put on one zero, their energies agreed within 0.13 meV per atom in nine of ten, but about one magnetic run in fifty ended in another state."}, "notes": ["A learned potential took the relaxation's first steps, and DFT finished it. No distortion of lower symmetry was looked for, except any that an order of spins or orbitals brings, so the crystal may be unstable against one.", "The hull is built from a list of measured and predicted phases of these elements, in the same method. Most of those were relaxed by a learned potential and then loosely by DFT, which in a few left the potential's cell as it was.", "In our tests the cohesive energies of 22 transition metals missed by 0.4 eV per atom on average, and a compound carries its elements' errors in proportion.", "The states at the Fermi level are averaged over about 0.1 eV.", "A label such as Se1 counts that element's sites, in the structure's order.", "Our list of phases has no other structure of this formula, so none was compared.", "Without a U, r²SCAN+rVV10 can turn an insulating sulfide or selenide with moments into a metal, as r²SCAN did GaV₄S₈ in our tests, though most such metals had no gap in HSE06 either.", "r²SCAN+rVV10 can give a metal moments that are too large, or that the real one lacks, and can choose the wrong order."], "caution": "Some of these results are doubtful; see the notes after them.", "structure": {"cell": {"a": 7.055, "c": 17.827}, "sites": [["Mn", "9d", 0.5, 0, 0.5], ["Cr", "3b", 0, 0, 0.5], ["Se", "6c", 0, 0, 0.2456], ["Se", "18h", 0.1652, 0.8348, 0.087]], "relaxed_in": "r²SCAN+rVV10", "before_relaxation": {"source": "a calculated one from the Alexandria database", "space_group": "R-3m", "cell": {"a": 7.003, "c": 19.77}, "sites": [["Mn", "9d", 0.5, 0, 0.5], ["Cr", "3b", 0, 0, 0.5], ["Se", "6c", 0, 0, 0.2393], ["Se", "18h", 0.1653, 0.8347, 0.0934]]}}, "values": {"formation_energy_eV_per_atom": -0.685, "energy_above_hull_meV_per_atom": 3, "cohesive_energy_eV_per_atom": 3.66, "band_gap_eV": 0.0, "states_at_fermi_level_per_eV_per_atom": 0.27, "unenhanced_sommerfeld_coefficient_mJ_per_K2_per_mol_of_atoms": 0.64, "density_g_per_cm3": 5.5, "volume_Å3_per_atom": 21.35, "magnetic_order": "ferromagnetic", "kind_of_order_is_decided_in_this_method": false, "net_moment_μB_per_formula_unit": 11.26, "dimensions_of_bonding": 2, "is_polar": false, "nearest_neighbours_Å": {"Mn–Se": 2.48, "Cr–Se": 2.5}, "neighbours": {"Mn": "6 Se at 2.48 Å [MnSe₆ octahedron]", "Cr": "6 Se at 2.50 Å [CrSe₆ octahedron]", "Se1": "3 Mn at 2.48 Å", "Se2": "2 Mn at 2.48 Å and 1 Cr at 2.50 Å"}, "shortest_distances_of_other_pairs_Å": {"Mn–Mn": 3.53, "Mn–Cr": 3.53}, "lowest_mixture_of_other_formulas": [{"formula": "MnSe2", "space_group": "P-3m1", "share_of_atoms": 0.625, "formation_energy_eV_per_atom": -0.685, "structure_is_by_analogy": true}, {"formula": "MnCr2Se4", "space_group": "Fd-3m", "share_of_atoms": 0.292, "formation_energy_eV_per_atom": -0.891, "structure_is_by_analogy": true}, {"formula": "Se", "share_of_atoms": 0.083}], "energy_above_that_mixture_meV_per_atom": 3}, "notes_on_the_results": {"notes": ["Through its 6 Se, Mn shares edges with 4 Mn and 2 Cr. Through its 6 Se, Cr shares edges with 6 Mn.", "The strongest bonds, judged by their lengths, form layers, and the shortest contact between those is Se–Se at 3.70 Å.", "The formation energy is relative to antiferromagnetic δ-Mn (lower in r²SCAN+rVV10 than its usual form), antiferromagnetic bcc Cr and trigonal Se.", "The MnSe₂ in the mixture lies 50 meV per atom below a measured form, which is in space group Pa-3 (COD 1010097).", "The magnetic order is undecided, since the lowest states are too close to rank with confidence."]}, "run_times": {"relaxation_and_ground_state": ["The learned potential PET-OMat, first guess at the structure, which DFT may not use (12 atoms): 9 s on 4 vCPUs (AMD EPYC).", "r²SCAN+rVV10 single point (12 atoms, 50 k-points, spin-polarised): 18 s on 4 vCPUs (AMD EPYC).", "r²SCAN+rVV10 single point, 17 runs (spin-polarised, light settings): from 6 s (12 atoms, 196 k-points) to 50 s (48 atoms, 64 k-points) on 16 vCPUs (AMD EPYC), summing to 5.3 min.", "r²SCAN+rVV10 relaxation, 7 runs (spin-polarised): from 14 s (12 atoms, 196 k-points, 2 steps) to 3.0 min (48 atoms, 128 k-points, 5 steps) on 16 vCPUs (AMD EPYC), summing to 8.0 min.", "r²SCAN+rVV10 single point with band energies, 4 runs (12 atoms, 8×8×8 k-mesh, spin-polarised): from 19 s (bands at 6 k-points) to 29 s (bands at 13 k-points) on 16 vCPUs (AMD EPYC), summing to 94 s.", "Together these used 4.0 vCPU-hours."]}}